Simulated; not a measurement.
{"formula": "Cs2NaUBr6", "space_group": "Fm-3m", "property": "orbital make-up of the electronic states", "method": {"name": "r²SCAN+U (U = 1 eV on uranium), with Löwdin's projections of the states", "program": "dft", "known_error": "We haven't tested it with a U on an f shell, and without a U another choice of orbitals often changes a share by 10 to 60% of itself, and typically moves a centre by 0.1 eV, or by 0.3 for an early metal's d and 0.7 for a metal's p."}, "notes": ["The DFT code projects the states on free atoms' orbitals, made orthogonal by Löwdin's method, and our own script averages over energy, so counts and shares are approximate.", "A shell's centre is the mean energy of the middle 80% of its filled states, over all its element's atoms, and its marks are the means around their 10% and 90% points. Its count includes its share of the bonds, so a formally empty shell has one too.", "Energies are from the valence-band top, and states are counted down to −12 eV, or −17 for Cs 5p, U 6d and Br 4p. A shell may have gaps between its marks, so its centre is a mean and needn't be a level. Weight in a distant band can pull a mark far out, and the centre too.", "The U lowers the filled states of the shell that it acts on and raises the empty ones, so these figures depend on its size.", "In reality the 5f states of U are much changed by spin–orbit coupling and by correlation, which are left out, so their figures are only a rough guide.", "The shares of the highest filled and the lowest empty state are means over any states that are degenerate with them. Those within 0.3 eV can differ, since a flatter band nearby can outweigh that state.", "The rest of the states lies in shells that aren't named, such as most elements' outer s, or in no orbital, as between the atoms. Most metals' empty p shells aren't projected on, so their neighbours' counts and shares take in part of that weight.", "The empty d shell of Cs isn't projected on, so the other atoms' shares take in part of that weight.", "The d shell of U is wide enough to take in part of the neighbours' states, so its weight in the filled states can be too high.", "These states are calculated without spin–orbit coupling, which would split Br 4p and Cs 5p.", "The remaining notes are on the crystal's structure and ground state.", "The ground state's moments on uranium are the spins alone, without the orbital moments that spin–orbit coupling brings. The real moments on uranium, and their order, may be quite different, or they may vanish.", "In our tests on UO₂, CeO₂ and CeF₃, the gap in r²SCAN+U was about 1 to 3 eV too narrow (against the measured gaps in Chen and Kaltsoyannis, J. Phys. Chem. C 126, 11426, 2022; Lukens et al., Chemical Science, 2023; and Itoh et al., Journal of Luminescence, 2009).", "With spin–orbit coupling a gap in r²SCAN+U is usually too narrow, so it needn't be nearer the real one than the gap without.", "r²SCAN+U can choose the wrong magnetic order, or give one to a crystal that really has none."], "caution": "The crystal's structure or ground state is in some doubt; see the notes after the results.", "structure": {"cell": {"a": 11.56}, "sites": [["Cs", "8c", 0.25, 0.25, 0.25], ["Na", "4a", 0, 0, 0], ["U", "4b", 0.5, 0.5, 0.5], ["Br", "24e", 0.2494, 0, 0]], "relaxed_in": "r²SCAN+U (U = 1 eV on uranium)", "starting_structure": "a calculated one from the Alexandria database"}, "values": {"filled_shells": {"Cs 5p": {"electrons_per_atom": 6.0, "centre_eV": -9.16, "lower_mark_eV": -9.2, "upper_mark_eV": -9.1}, "U 6d": {"electrons_per_atom": 1.8, "centre_eV": null, "lower_mark_eV": null, "upper_mark_eV": -3.5}, "U 5f": {"electrons_per_atom": 3.2, "centre_eV": -0.13, "lower_mark_eV": -2.0, "upper_mark_eV": 0.0}, "Br 4p": {"electrons_per_atom": 5.5, "centre_eV": -3.42, "lower_mark_eV": -4.3, "upper_mark_eV": -2.8}}, "shares_within_0.3_eV_of_the_valence_band_top_percent": {"U 5f": 95, "Br 4p": 5}, "shares_within_0.3_eV_of_the_conduction_band_bottom_percent": {"U 5f": 61, "U 6d": 25, "Br 4p": 6, "the rest": 8}, "shares_of_the_highest_filled_state_percent": {"U 5f": 94, "Br 4p": 6}, "shares_of_the_lowest_empty_state_percent": {"U 6d": 73, "Br 4p": 11, "the rest": 16}, "other_spins_edge_below_the_valence_band_top_eV": 2.49, "other_spins_edge_above_the_conduction_band_bottom_eV": 0.13, "top_and_bottom_have_opposite_spins": false}, "ground_state": {"method": "r²SCAN+U", "program": "dft", "energy_above_hull_meV_per_atom": 2, "magnetic_order": "ferromagnetic", "kind_of_order_is_decided_in_this_method": false}, "notes_on_the_results": {"notes": ["Part of U 6d lies far down, among the s bands, which pull its lower mark down to −15.6 eV, and can pull its centre too, which comes out at −5.60 eV, so neither is given as a value.", "The highest energy at which Cs 5p holds most of the states is −9.12 eV, and the next band begins 3.90 eV above that.", "The remaining notes are on the crystal's structure and ground state.", "The magnetic order is undecided, since the lowest states are too close to rank with confidence. The spins lie 8.2 Å or more apart and hardly couple, so they would be paramagnetic at all but the lowest temperatures.", "The gap depends on the order: in r²SCAN+U and on the same k-points, another state, with opposed spins and no net moment, has a gap that is 0.07 eV wider.", "The electrons with a U may settle in several states, and this is the lowest that a search found in this cell."]}, "run_times": {"this_property": ["r²SCAN+U single point with density of states (10 atoms, 4×4×4 k-mesh, 9×9×9 k-mesh for the density of states, spin-polarised): 29 s on 16 vCPUs (Intel Xeon)."]}}